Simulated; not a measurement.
{"formula": "WFeSi", "space_group": "Pnma", "property": "relaxed structure and formation energy", "method": {"name": "r²SCAN", "program": "our DFT code", "known_error": "On magnetic metals in our tests, it missed measured formation enthalpies by 0.08 eV per atom and volumes by 2% on average. Its competing phases and elements may have used any of our builds. Put on one zero, their energies agreed within 0.13 meV per atom in nine of ten, but about one magnetic run in fifty ended in another state."}, "notes": ["A learned potential took the relaxation's first steps, and DFT finished it. No distortion of lower symmetry was looked for, except any that an order of spins or orbitals brings, so the crystal may be unstable against one.", "The values with spin–orbit coupling rest on a further run, with no atom moved and the spins started along c. All the others leave it out. In our tests on six compounds, our DFT code and VASP differed by 0.01 eV per atom on average in the coupling's effect on the formation energy.", "The hull is built from a list of measured and predicted phases of these elements, in the same method. Most of those were relaxed by a learned potential and then loosely by DFT, which in a few left the potential's cell as it was.", "In our tests the cohesive energies of 22 transition metals missed by 0.4 eV per atom on average, and a compound carries its elements' errors in proportion.", "The states at the Fermi level are averaged over about 0.1 eV.", "The formation energy is relative to bcc W, ferromagnetic bcc Fe and diamond Si.", "r²SCAN puts the magnetic metals Cr, Fe and Co too low in energy beside many of their compounds, so one that has been made can seem unstable, most of all where that element is among its competing phases. In our tests, the formation energies of CoSb, Co₂P, Zr₂Co, HfCo₂, FeGe, FeSi and Cr₃Si lay about 0.1 to 0.2 eV per atom above measured ones, but those of Pt's alloys with Cr or Fe (CrPt₃, FePt, FePt₃ and Fe₃Pt) lay about as far below.", "r²SCAN can give a metal moments that are too large, or that the real one lacks, and can choose the wrong order."], "values": {"formation_energy_eV_per_atom": -0.165, "energy_above_hull_meV_per_atom": 94, "cohesive_energy_eV_per_atom": 5.93, "band_gap_eV": 0.0, "states_at_fermi_level_per_eV_per_atom": 0.68, "unenhanced_sommerfeld_coefficient_mJ_per_K2_per_mol_of_atoms": 1.6, "density_g_per_cm3": 11.53, "volume_Å3_per_atom": 12.86, "magnetic_order": "antiferromagnetic", "kind_of_order_is_decided_in_this_method": true, "net_moment_μB_per_formula_unit": 0.0, "formation_energy_with_spin_orbit_eV_per_atom": -0.151, "band_gap_with_spin_orbit_eV": 0.0, "states_at_fermi_level_with_spin_orbit_per_eV_per_atom": 0.67, "dimensions_of_bonding": 3, "is_polar": false, "nearest_neighbours_Å": {"Fe–Si": 2.3, "W–Si": 2.53}, "neighbours": {"W": "5 Si (2 at 2.53, 2 at 2.57 and 1 at 2.62 Å), 6 Fe at 2.77 to 2.98 Å and 6 W (2 at 2.95, 2 at 3.36 and 2 at 3.40 Å)", "Fe": "4 Si (2 at 2.30, 1 at 2.35 and 1 at 2.37 Å), 2 Fe at 2.59 Å and 6 W at 2.77 to 2.98 Å", "Si": "4 Fe (2 at 2.30, 1 at 2.35 and 1 at 2.37 Å) and 5 W (2 at 2.53, 2 at 2.57 and 1 at 2.62 Å)"}, "shortest_distances_of_other_pairs_Å": {"Si–Si": 3.4}, "lowest_mixture_of_other_formulas": [{"formula": "W2Fe3Si", "space_group": "P6_3/mmc", "share_of_atoms": 0.667, "formation_energy_eV_per_atom": -0.153, "structure_is_from": "Alexandria"}, {"formula": "WSi2", "space_group": "I4/mmm", "share_of_atoms": 0.333, "formation_energy_eV_per_atom": -0.312, "structure_is_from": "the Materials Project"}], "energy_above_that_mixture_meV_per_atom": 41}, "structure": {"cell": {"a": 6.239, "b": 3.398, "c": 7.278}, "sites": [["W", "4c", 0.0315, 0.25, 0.1635], ["Fe", "4c", 0.1389, 0.25, 0.5625], ["Si", "4c", 0.2679, 0.25, 0.8658]], "relaxed_in": "r²SCAN", "before_relaxation": {"source": "a calculated one from the Open Quantum Materials Database", "space_group": "Pnma", "cell": {"a": 6.064, "b": 3.641, "c": 6.868}, "sites": [["W", "4c", 0.0207, 0.25, 0.18], ["Fe", "4c", 0.1444, 0.25, 0.5628], ["Si", "4c", 0.2742, 0.25, 0.8805]]}}, "notes_on_the_results": {"notes": ["The crystal lies 94 meV per atom above another structure of this formula, one from our own calculations in space group Cmcm. That structure has a formation energy of −0.259 eV per atom and 12.3 Å³ per atom, and is listed with 12 atoms in its primitive cell. On its own mesh of k-points, that structure's gap is zero in r²SCAN."]}, "run_times": {"relaxation_and_ground_state": ["The learned potential PET-OMat, first guess at the structure, which DFT may not use (12 atoms): 11 s on 4 vCPUs (AMD EPYC).", "Our DFT code, r²SCAN single point, 7 runs (12 atoms): from 11 s (60 k-points, spin-polarised) to 24 s (576 k-points) on 4 vCPUs (AMD EPYC), summing to 1.9 min.", "Our DFT code, r²SCAN single point, 32 runs (spin-polarised): from 8 s (12 atoms, 288 k-points, light settings) to 74 s (24 atoms, 189 k-points, light settings) on 16 vCPUs (AMD EPYC), summing to 13 min.", "Our DFT code, r²SCAN relaxation, 8 runs: from 14 s (12 atoms, 270 k-points, spin-polarised, 4 steps) to 39 s (24 atoms, 126 k-points, spin-polarised, 7 steps) on 16 vCPUs (AMD EPYC), summing to 3.6 min.", "Our DFT code, r²SCAN single point with band energies (12 atoms, 600 k-points, bands at 395 k-points, spin-polarised): 37 s on 16 vCPUs (AMD EPYC).", "Our DFT code, r²SCAN single point with density of states (12 atoms, 162 k-points, 1,296-point k-mesh for the density of states, spin-polarised): 19 s on 16 vCPUs (AMD EPYC).", "Our DFT code, r²SCAN+SOC single point with density of states (12 atoms, 162 k-points, 1,296-point k-mesh for the density of states): 63 s on 16 vCPUs (AMD EPYC).", "Together these used 5.2 vCPU-hours."]}}